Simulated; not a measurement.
{"formula": "Li4CrO(PO4)2", "space_group": "P-1", "property": "orbital make-up of the electronic states", "method": {"name": "r²SCAN+U (U = 1 eV on Cr), with Löwdin's projections of the states", "program": "our DFT code", "known_error": "In our tests on eleven compounds of Cr to Ni, VASP's U, which acts on other orbitals than our DFT code's, gave the d states 1 to 9 points more of the valence edge, in one made the lowest empty state another band's, and moved the d states' centre up by up to 0.4 eV and the anion's p down by up to 0.6 in the five where those were compared, while another choice of orbitals often changes a share by 10 to 60% of itself."}, "notes": ["Our DFT code projects the states on free atoms' orbitals, made orthogonal by Löwdin's method, and our own script averages over energy, so counts and shares are approximate.", "A shell's centre is the mean energy of the middle 80% of its filled states, over all its element's atoms, and its marks are the means around their 10% and 90% points. Its count includes its share of the bonds, so a formally empty shell has one too.", "What a shell has below the lowest energy that is counted, as in the 2s bands of N, O and F, is left out, so its count can be short.", "Energies are from the valence-band top, and states are counted down to −12 eV. A shell may have gaps between its marks, so its centre is a mean and needn't be a level. Weight in a distant band can pull a mark far out, and the centre too.", "The U lowers the filled states of the shell that it acts on and raises the empty ones, so these figures depend on its size.", "The shares of the highest filled and the lowest empty state are means over any states that are degenerate with them. Those within 0.3 eV can differ, since a flatter band nearby can outweigh that state.", "The rest of the states lies in shells that aren't named, such as most elements' outer s, or in no orbital, as between the atoms. Most metals' empty p shells aren't projected on, so their neighbours' counts and shares take in part of that weight.", "The remaining notes are on the crystal's structure and ground state.", "r²SCAN+U can choose the wrong magnetic order, or give one to a crystal that really has none.", "With a U, an order of the d orbitals can distort a crystal far more than it really does."], "caution": "The crystal's structure or ground state is in some doubt; see the notes after the results.", "structure": {"cell": {"a": 6.681, "b": 6.951, "c": 7.852, "alpha": 89.53, "beta": 64.87, "gamma": 89.99}, "sites": [["Li", "1a", 0, 0, 0], ["Li", "1d", 0.5, 0, 0], ["Li", "2i", 0.1064, 0.7334, 0.3024], ["Li", "2i", 0.2442, 0.4917, 0.4974], ["Li", "2i", 0.369, 0.8028, 0.7535], ["Cr", "1c", 0, 0.5, 0], ["Cr", "1e", 0.5, 0.5, 0], ["P", "2i", 0.1264, 0.2027, 0.2465], ["P", "2i", 0.3979, 0.2586, 0.7036], ["O", "2i", 0.0112, 0.7412, 0.8669], ["O", "2i", 0.0354, 0.3142, 0.4298], ["O", "2i", 0.1271, 0.9859, 0.2465], ["O", "2i", 0.1796, 0.3798, 0.7602], ["O", "2i", 0.237, 0.5822, 0.0254], ["O", "2i", 0.3448, 0.0674, 0.809], ["O", "2i", 0.3769, 0.2596, 0.1316], ["O", "2i", 0.4363, 0.6231, 0.2431], ["O", "2i", 0.499, 0.2615, 0.4915]], "relaxed_in": "r²SCAN+U (U = 1 eV on Cr)", "starting_structure": "a calculated one from the Materials Project"}, "values": {"filled_shells": {"Cr 3d": {"electrons_per_atom": 4.0, "centre_eV": -3.46, "lower_mark_eV": -6.5, "upper_mark_eV": -0.5}, "P 3p": {"electrons_per_atom": 1.1, "centre_eV": -5.5, "lower_mark_eV": -6.6, "upper_mark_eV": -2.9}, "O 2p": {"electrons_per_atom": 5.1, "centre_eV": -3.33, "lower_mark_eV": -6.6, "upper_mark_eV": -1.1}}, "shares_within_0.3_eV_of_the_valence_band_top_percent": {"Cr 3d": 49, "O 2p": 47, "the rest": 4}, "shares_within_0.3_eV_of_the_conduction_band_bottom_percent": {"Cr 3d": 56, "O 2p": 38, "the rest": 6}, "shares_of_the_highest_filled_state_percent": {"Cr 3d": 48, "O 2p": 47, "the rest": 4}, "shares_of_the_lowest_empty_state_percent": {"Cr 3d": 62, "O 2p": 29, "P 3p": 1, "the rest": 8}, "other_spins_edge_below_the_valence_band_top_eV": 0.78, "other_spins_edge_above_the_conduction_band_bottom_eV": 1.92, "top_and_bottom_have_opposite_spins": false}, "ground_state": {"method": "r²SCAN+U", "program": "our DFT code", "energy_above_hull_meV_per_atom": 38, "magnetic_order": "ferromagnetic", "kind_of_order_is_decided_in_this_method": false}, "notes_on_the_results": {"notes": ["The remaining notes are on the crystal's structure and ground state.", "The crystal's relaxation began in space group C2/m with 32 atoms in the primitive cell, and didn't keep that symmetry.", "The magnetic order is undecided, since the lowest states are too close to rank with confidence.", "The electrons with a U may settle in several states, and this is the lowest that a search found in this cell.", "In our tests on oxides of tetravalent or pentavalent Cr, so narrow a gap in r²SCAN with a U was typically a quarter of HSE06's. So it may be several times too narrow, though the only one that we could set against measurement was too wide."]}, "run_times": {"this_property": ["Our DFT code, r²SCAN+U single point with density of states (32 atoms, 100 k-points, 576-point k-mesh for the density of states, spin-polarised): 11 min on 16 vCPUs (Intel Xeon)."]}}